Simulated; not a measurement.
{"formula": "LiMnBO3", "space_group": "P-6", "property": "orbital make-up of the electronic states", "method": {"name": "r²SCAN+U (U = 1.7 eV on Mn), with Löwdin's projections of the states", "program": "our DFT code", "known_error": "In our tests on eleven compounds of Cr to Ni, VASP's U, which acts on other orbitals than our DFT code's, gave the d states 1 to 9 points more of the valence edge, in one made the lowest empty state another band's, and moved the d states' centre up by up to 0.4 eV and the anion's p down by up to 0.6 in the five where those were compared, while another choice of orbitals often changes a share by 10 to 60% of itself."}, "notes": ["Our DFT code projects the states on free atoms' orbitals, made orthogonal by Löwdin's method, and our own script averages over energy, so counts and shares are approximate.", "A shell's centre is the mean energy of the middle 80% of its filled states, over all its element's atoms, and its marks are the means around their 10% and 90% points. Its count includes its share of the bonds, so a formally empty shell has one too.", "What a shell has below the lowest energy that is counted, as in the 2s bands of N, O and F, is left out, so its count can be short.", "Energies are from the valence-band top, and states are counted down to −12 eV. A shell may have gaps between its marks, so its centre is a mean and needn't be a level. Weight in a distant band can pull a mark far out, and the centre too.", "The U lowers the filled states of the shell that it acts on and raises the empty ones, so these figures depend on its size.", "The shares of the highest filled and the lowest empty state are means over any states that are degenerate with them. Those within 0.3 eV can differ, since a flatter band nearby can outweigh that state.", "The remaining notes are on the crystal's structure and ground state.", "In our tests on oxides of divalent Mn or Ni, the gap in r²SCAN with a U was mostly too narrow, by up to 1.8 eV.", "r²SCAN+U can choose the wrong magnetic order, or give one to a crystal that really has none."], "caution": "Some of these results are doubtful; see the notes after them.", "structure": {"cell": {"a": 8.17, "c": 3.132}, "sites": [["Li", "3j", 0.3666, 0.049, 0], ["Mn", "3k", 0.0369, 0.6927, 0.5], ["B", "1a", 0, 0, 0], ["B", "1c", "1/3", "2/3", 0], ["B", "1f", "2/3", "1/3", 0.5], ["O", "3j", 0.0894, 0.8949, 0], ["O", "3j", 0.1388, 0.5833, 0], ["O", "3k", 0.4724, 0.2165, 0.5]], "relaxed_in": "r²SCAN+U (U = 1.7 eV on Mn)", "starting_structure": "a measured one from the Crystallography Open Database"}, "values": {"filled_shells": {"Mn 3d": {"electrons_per_atom": 5.2, "centre_eV": -2.5, "lower_mark_eV": -5.0, "upper_mark_eV": -0.6}, "B 2p": {"electrons_per_atom": 1.1, "centre_eV": -5.73, "lower_mark_eV": -6.7, "upper_mark_eV": -3.5}, "O 2p": {"electrons_per_atom": 5.1, "centre_eV": -4.07, "lower_mark_eV": -6.8, "upper_mark_eV": -1.6}}, "shares_within_0.3_eV_of_the_valence_band_top_percent": {"Mn 3d": 49, "O 2p": 47, "B 2p": 1, "the rest": 3}, "shares_within_0.3_eV_of_the_conduction_band_bottom_percent": {"Mn 3d": 6, "O 2p": 3, "B 2p": 1, "the rest": 90}, "shares_of_the_highest_filled_state_percent": {"O 2p": 50, "Mn 3d": 47, "the rest": 3}, "shares_of_the_lowest_empty_state_percent": {"Mn 3d": 4, "O 2p": 1, "the rest": 94}}, "ground_state": {"method": "r²SCAN+U", "program": "our DFT code", "energy_above_hull_meV_per_atom": 0, "magnetic_order": "antiferromagnetic"}, "notes_on_the_results": {"notes": ["The rest of the states lies in shells that aren't named, such as most elements' outer s, or in no orbital, as between the atoms. At the conduction-band bottom it is so large that the named shells are a poor description. Most metals' empty p shells aren't projected on, so their neighbours' counts and shares take in part of that weight."]}, "run_times": {"this_property": ["Our DFT code, r²SCAN+U single point with density of states (36 atoms, 100 k-points, 800-point k-mesh for the density of states, spin-polarised): 9.8 min on 16 vCPUs (AMD EPYC)."]}}